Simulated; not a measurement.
{"formula": "Ca2Fe3Al9", "space_group": "C2/c", "property": "magnetic ground state among collinear orders", "method": {"name": "r²SCAN", "program": "dft", "known_error": "On metals of V to Ni other than oxides and halides in our tests, it told rightly whether a magnet has a net moment or is an antiferromagnet in 82 of 96, made strong magnets' net moments 14% too large on average, and gave moments to 13 of 22 that have no magnetic order. Its competing phases and elements may have used any of our builds. Put on one zero, their energies agreed within 0.13 meV per atom in nine of ten, but about one magnetic run in fifty ended in another state."}, "notes": ["The moments are spins alone, and a site's is that within a sphere whose radius is about 0.4 of its atom's shortest bond.", "A label such as Fe1 counts that element's sites, in the structure's order.", "Moments that are too large can reverse the polarisation's sign, as they do in iron.", "r²SCAN puts the magnetic metals Cr, Fe and Co too low in energy beside many of their compounds, so one that has been made can seem unstable, most of all where that element is among its competing phases.", "In our tests r²SCAN made most magnetic metals' net moments too large, a few by over half. A weak moment can be several times too large, and even a large one may not be real."], "caution": "Some of these results are doubtful; see the notes after them.", "structure": {"cell": {"a": 13.032, "b": 7.461, "c": 10.588, "beta": 114.17}, "sites": [["Ca", "8f", 0.1693, 0.082, 0.2496], ["Fe", "4c", 0.25, 0.25, 0], ["Fe", "8f", 0.0854, 0.2427, 0.5018], ["Al", "4e", 0, 0.3683, 0.25], ["Al", "8f", 0.0622, 0.0893, 0.933], ["Al", "8f", 0.0969, 0.4176, 0.0482], ["Al", "8f", 0.1043, 0.3148, 0.7494], ["Al", "8f", 0.2241, 0.4205, 0.4354]], "relaxed_in": "r²SCAN", "starting_structure": "a calculated one from the Alexandria database"}, "values": {"magnetic_order": "ferrimagnetic", "kind_of_order_is_decided_in_this_method": true, "net_moment_μB_per_formula_unit": 1.97, "magnetisation_T": 0.098, "site_moments_μB": {"Fe1": -2.09, "Fe2": 2.15, "Al1": -0.04}, "spin_polarisation_at_fermi_level_percent": -1, "list_of_orders": [{"order": "the ground state's order (spins opposed in none of the Fe2–Fe2 pairs at 4.25 Å, all of the Fe1–Fe2 pairs at 4.28 Å, all at 4.79 Å and none of the Fe1–Fe1 pairs at 6.46 Å)", "energy_meV_per_magnetic_atom": -15.2}, {"order": "spins opposed in all of the Fe2–Fe2 pairs at 4.25 Å, half of the Fe1–Fe2 pairs at 4.28 Å, half at 4.79 Å and none of the Fe1–Fe1 pairs at 6.46 Å", "energy_meV_per_magnetic_atom": -11.2}, {"order": "spins opposed in none of the Fe2–Fe2 pairs at 4.25 Å, all of the Fe1–Fe2 pairs at 4.28 Å, none at 4.79 Å and all of the Fe1–Fe1 pairs at 6.46 Å", "energy_meV_per_magnetic_atom": -11.1}, {"order": "parallel spins", "energy_meV_per_magnetic_atom": 0}]}, "ground_state": {"method": "r²SCAN", "program": "dft", "energy_above_hull_meV_per_atom": 97}, "notes_on_the_results": {"notes": ["By their coarse meshes of k-points, the list's energies can be several meV off.", "The polarisation is averaged over about 0.1 eV, and is negative since it favours the minority spin.", "Spins are parallel out to 4.24 Å, and opposed in all of the Fe1–Fe2 pairs at 4.26 Å and in none of the Fe2–Fe2 pairs at 4.31 Å.", "This is the lowest state found from 25 collinear starts. The list's distances and energies, per Fe, are from rougher runs with fewer k-points, on the structure relaxed from parallel spins. With the two compared states relaxed and with the full k-points, this state lies 22 meV per Fe below parallel spins. The list leaves out further states, from −10.8 up."]}}